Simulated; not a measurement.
{"formula": "MnSiO3", "space_group": "P-1", "property": "vacancy", "of": {"defect": "O vacancy", "site": ["O", "2i", 0.2769, 0.6197, 0.1342], "charge": 0}, "method": {"name": "r²SCAN+U (U = 1.7 eV on Mn) supercell, relaxed in a fixed cell", "program": "dft"}, "notes": ["It is in a ferrimagnetic supercell of 140 atoms that repeats every 9.7 Å.", "With a U, the energy of elemental O has a shift that is fitted to measured formation enthalpies.", "In the compound the chemical potential of O is at most its element's, and wherever it is lower, the vacancy costs less by as much.", "Only the neutral defect was calculated, though in a crystal with a gap a charged one may cost less.", "An element's sites are numbered in the order in which the structure lists them.", "The remaining notes are on the crystal's structure and ground state.", "In our tests on oxides of divalent Mn or Ni, the gap in r²SCAN with a U was mostly too narrow, by up to 1.8 eV.", "r²SCAN+U can choose the wrong magnetic order, or give one to a crystal that really has none."], "caution": "Some of these results are doubtful; see the notes after them.", "structure": {"cell": {"a": 6.73, "b": 7.613, "c": 16.004, "alpha": 91.96, "beta": 96.12, "gamma": 94.8}, "sites": [["Mn", "2i", 0.0429, 0.0678, 0.1047], ["Mn", "2i", 0.0675, 0.5341, 0.606], ["Mn", "2i", 0.1595, 0.6146, 0.8059], ["Mn", "2i", 0.1725, 0.145, 0.3129], ["Mn", "2i", 0.1958, 0.6888, 0.0174], ["Mn", "2i", 0.2631, 0.2395, 0.5081], ["Mn", "2i", 0.3759, 0.8518, 0.2066], ["Si", "2i", 0.1205, 0.2065, 0.7517], ["Si", "2i", 0.2201, 0.8368, 0.4704], ["Si", "2i", 0.2412, 0.2878, 0.9342], ["Si", "2i", 0.3193, 0.9186, 0.663], ["Si", "2i", 0.3234, 0.4541, 0.1899], ["Si", "2i", 0.4227, 0.5413, 0.3807], ["Si", "2i", 0.4924, 0.8201, 0.9119], ["O", "2i", 0.0332, 0.6939, 0.4807], ["O", "2i", 0.0591, 0.1687, 0.9705], ["O", "2i", 0.0692, 0.3985, 0.7234], ["O", "2i", 0.0697, 0.922, 0.2253], ["O", "2i", 0.1379, 0.3059, 0.1933], ["O", "2i", 0.155, 0.7685, 0.6899], ["O", "2i", 0.1681, 0.0188, 0.4286], ["O", "2i", 0.1773, 0.4854, 0.9287], ["O", "2i", 0.2355, 0.1141, 0.6788], ["O", "2i", 0.2497, 0.3871, 0.3947], ["O", "2i", 0.2556, 0.8453, 0.9072], ["O", "2i", 0.2769, 0.6197, 0.1342], ["O", "2i", 0.2837, 0.2207, 0.8386], ["O", "2i", 0.3414, 0.8988, 0.5626], ["O", "2i", 0.3515, 0.0165, 0.1019], ["O", "2i", 0.3547, 0.48, 0.5773], ["O", "2i", 0.3794, 0.738, 0.4178], ["O", "2i", 0.4182, 0.5567, 0.2786], ["O", "2i", 0.448, 0.2651, 0.9958], ["O", "2i", 0.4612, 0.0717, 0.2862], ["O", "2i", 0.4946, 0.6535, 0.8422]], "relaxed_in": "r²SCAN+U (U = 1.7 eV on Mn)", "starting_structure": "a measured one from the Crystallography Open Database"}, "values": {"formation_energy_with_its_atom_put_in_its_element_eV": 5.45, "element_as": "O₂'s fitted energy", "change_of_net_moment_muB": 0.0}, "ground_state": {"method": "r²SCAN+U", "program": "dft", "energy_above_hull_meV_per_atom": 0, "magnetic_order": "ferrimagnetic", "kind_of_order_is_decided_in_this_method": false}, "notes_on_the_results": {"notes": ["Of the sites that DFT relaxed, the cheapest is O12.", "Relaxing moves the nearest atom, Si, by 0.28 Å inwards. The only distance that shortens by 0.4 Å or more, to under 3.6 Å, is Mn–Si, from 3.41 to 2.73 Å.", "The crystal's gap in r²SCAN+U is 3.22 eV, and the vacancy leaves no level deep in it, and no free electrons or holes. Its filled levels lie in the valence band or near it, so any electrons that it frees lie that low, which doesn't rule out a deep donor.", "Taken as a simple anion's, the vacancy frees two electrons. A U can hold them on single atoms, so relaxations were started with them on chosen atoms, and with none chosen. In the lowest, no single atom with a U takes up much of them. Every start ended in that state. Other placements may be lower.", "A learned potential (PET-OMat) gave DFT its first guesses, and found no other low minimum by pushing the atoms around this vacancy. Also relaxed: another O12, 0.01 eV higher (its largest move is Mn's 0.37 Å and its shortest new contact is Mn–Si at 2.73 Å); O8, 0.04 eV higher (its largest move is Mn's 0.44 Å, its shortest new contact is Mn–Si at 2.69 Å and its highest filled level lies about 0.4 eV above the valence band); another O8, 0.04 eV higher (its largest move is Mn's 0.44 Å, its shortest new contact is Mn–Si at 2.69 Å and its highest filled level lies about 0.4 eV above the valence band); O15, 0.17 eV higher; another O15, 0.17 eV higher; O3, 0.26 eV higher; O16, 0.26 eV higher; another O16, 0.27 eV higher; another O3, 0.32 eV higher; O21, 0.33 eV higher; O18, 0.34 eV higher; another O21, 0.34 eV higher; and 29 more.", "The remaining notes are on the crystal's structure and ground state.", "The magnetic order is undecided, since the lowest states are too close to rank with confidence."]}, "run_times": {"this_property": ["The learned potential PET-OMat, relaxations of a supercell with a vacancy (139 atoms, 42 defect positions): 26 min on 16 vCPUs (AMD EPYC).", "r²SCAN+U relaxation in a fixed cell, 127 runs (4 k-points, spin-polarised): from 96 s to 4.5 min (both of those: 139 atoms, 6 steps) on 16 vCPUs (AMD EPYC), summing to 5.5 h.", "r²SCAN+U single point, 2 runs (70 atoms, spin-polarised): 2.2 min (8 k-points) and 3.9 min (24 k-points) on 4 vCPUs (Intel Xeon).", "r²SCAN+U single point, 4 runs (139 atoms, 12 k-points, spin-polarised): 3.0 to 3.6 min each on 16 vCPUs (AMD EPYC), summing to 13 min.", "Together these used 98 vCPU-hours.", "Its runs, timed or not, include those on the perfect crystal, but not any shared ones behind its element's energy."]}}